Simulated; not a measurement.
{"material": "amorphous SiO₂/largely crystalline HfO₂ with an oxide layer of 50% Mg and 50% Sm", "family": "dipole layers between amorphous silica and largely crystalline hafnia", "design": {"dopant": "Mg", "codopant": "Sm", "share": 50}, "added_cations_1e14_per_cm2": {"Mg": 3.63, "Sm": 3.63}, "method": "Learned potentials made this structure. NEP89 quenched the two films, and PET-MAD relaxed them, and then, with every mass set to 25 u, melted the middle of the stack at 5000 K, held it at 3200 K for 4.5 ps, cooled it to 1400 K in 9 ps and then to 100 K, and relaxed it. r²SCAN in our DFT code at 500 eV (PAW, Γ point, dipole correction) then relaxed it for up to 12 steps, towards 0.12 eV/Å. Atoms tagged 0 stayed where the potentials put them, and those tagged 2 moved as one body. The undoped stacks' and crystalline oxides' values were calculated beforehand in our DFT code, with the same PAW files. A threshold shift is the vacuum step of a blank, which is the same stack with a layer of HfO₂, less this stack's. The learned potential is poor for open 4f shells, so it melted Y in place of Sm, and only the DFT relaxation tells the two apart. There Sm is trivalent, with its 4f electrons held in the core, so their levels are left out of the gap.", "check_against_measurements": "This method missed its check: for six elements, differences between mean shifts were 0.32 V off, where 0.25 was allowed and predicting no change gives 0.44. That supports a large change's direction, and not its size. The other quantities are unchecked. No measured shift was compared for Sm.", "limits": "There is no silicon channel, gate metal or fixed charge, and the layer was put at the interface by hand. The potentials have no explicit long-range electrostatics. PET-MAD's energies favour large dipoles more than r²SCAN's do, so it probably exaggerates differences between layers. The slab's free faces can set its gap. The melt's height is fixed by an assumed volume for each oxide, which the added thickness mostly repeats.", "note": "This is one small glass. Its step scatters from glass to glass by 0.6 to 1.2 V, depending on the layer, so only the mean of many is a prediction. A state's shares are as our DFT code divides it among the atoms, and another division would give other shares.", "caution": "Some of these results are doubtful; see the notes after them.", "zero_of_the_shifts": "The blank only adds HfO₂ to HfO₂, which should shift nothing, yet its vacuum step lies 0.26 ± 0.05 V from that of the stack with no layer, for an unknown cause. So the zero of these shifts is unsure by about that much, and those from the blank were mostly more negative than the measured ones.", "threshold_shift_of_all_cells_V": {"mean": -0.436, "standard_error": 0.072, "cells": 128, "mean_from_the_stack_with_no_layer": -0.172}, "r2SCAN": {"vacuum_step_hafnia_less_silica_eV": -1.153, "slab_gap_eV": 4.121, "highest_filled_state_shares": {"O": 0.94, "Si": 0.04, "Hf": 0.0, "Sm": 0.0, "Mg": 0.01}, "lowest_empty_state_shares": {"O": 0.45, "Si": 0.0, "Hf": 0.55, "Sm": 0.01, "Mg": 0.0}, "threshold_shift_V": -0.624, "largest_force_left_eV_per_angstrom": 0.748, "dopants": {"Mg": {"effective_coordination_number": 3.88, "oxygen_bond_angstrom": 2.033, "share_of_its_oxygens_on_Si": 0.93, "share_of_its_oxygens_on_Hf": 0.27}, "Sm": {"effective_coordination_number": 5.94, "oxygen_bond_angstrom": 2.352, "share_of_its_oxygens_on_Si": 0.54, "share_of_its_oxygens_on_Hf": 0.62}}, "Si_O_Si_bridges": 37, "oxygens_on_one_Si": 22, "O_O_bonds": 0}, "structure_from_the_learned_potentials": {"cell_angstrom": [10.5, 10.5, 29.0], "elements": "O O Si O Si Si Si O O O O Si O O O O O O O Si O Si O Si O Si Si O O Si O Si O O O O O Si O O Si O Si Si O O Si O O O O Si Si O O O Si O Si O O O O O O O O Si O Si Si O O O O O Hf O O Hf Hf Hf O O Hf O O O O O Hf O O Hf Hf Hf Hf O O O O O Hf O Hf O O O Hf O O O O O O O Hf Hf Hf Hf Hf O Hf Hf O O O O O O Hf O O Hf O O O Hf O O Hf O O O Sm Sm Mg O O Sm O Mg O O O O Sm O O O Mg Mg", "tags": "101011100100100101101010100100100100001110111010000001001110011101100010112121111111211222211212121111211221211222221111112121111111211112211111111111111111111111", "positions_angstrom": [[3.736, 1.593, 10.059], [4.858, 1.587, 7.586], [4.99, 6.832, 9.492], [4.294, 5.002, 6.664], [1.382, 0.487, 15.137], [3.182, 2.14, 11.536], [2.579, 7.862, 12.961], [9.667, 4.363, 6.068], [8.791, 8.791, 8.212], [2.904, 1.091, 14.987], [9.619, 6.216, 7.732], [8.195, 3.984, 6.689], [4.118, 5.745, 10.321], [8.882, 0.385, 5.117], [7.023, 5.058, 6.333], [9.813, 2.982, 10.467], [2.601, 3.229, 5.852], [5.412, 0.168, 14.471], [7.502, 2.622, 10.494], [2.325, 1.642, 5.953], [6.697, 10.004, 11.828], [7.65, 1.052, 5.963], [6.206, 8.074, 14.419], [9.894, 7.629, 8.468], [4.248, 1.614, 12.764], [5.708, 5.776, 6.921], [1.197, 8.036, 6.192], [10.308, 6.181, 13.892], [0.794, 8.129, 7.79], [0.125, 5.529, 6.638], [5.937, 7.69, 10.423], [8.999, 10.402, 8.218], [2.305, 1.253, 7.556], [4.75, 5.518, 12.939], [0.942, 1.291, 5.211], [7.701, 0.554, 7.515], [5.988, 5.991, 8.508], [3.509, 1.893, 8.463], [8.898, 0.845, 12.151], [8.35, 2.98, 14.816], [3.673, 5.288, 11.781], [0.524, 9.231, 5.34], [8.137, 4.272, 15.712], [4.444, 1.48, 14.459], [0.898, 1.063, 16.538], [8.339, 3.732, 8.286], [8.058, 9.864, 12.566], [3.242, 3.494, 8.473], [4.696, 9.592, 7.029], [5.389, 7.23, 6.259], [7.774, 2.646, 5.91], [4.857, 0.524, 6.328], [4.173, 8.086, 6.937], [8.509, 5.332, 10.651], [3.883, 7.493, 8.43], [3.593, 0.827, 5.344], [8.475, 3.887, 9.926], [8.606, 8.654, 16.431], [0.408, 5.67, 15.352], [1.544, 5.079, 7.298], [6.196, 0.616, 5.43], [8.205, 10.136, 14.224], [0.987, 8.321, 12.782], [9.891, 7.495, 10.057], [0.556, 6.672, 5.572], [9.147, 0.447, 9.715], [8.783, 8.413, 12.354], [10.387, 0.167, 5.697], [2.803, 8.039, 6.076], [2.924, 4.26, 7.068], [8.83, 1.671, 10.725], [10.269, 0.291, 7.308], [4.382, 0.954, 18.811], [8.446, 0.921, 21.035], [6.044, 4.498, 22.059], [4.979, 9.787, 20.669], [1.769, 6.244, 23.036], [4.998, 6.18, 20.509], [9.64, 6.359, 18.632], [2.834, 4.682, 17.115], [5.332, 6.497, 18.339], [5.336, 9.706, 18.501], [3.118, 3.774, 11.681], [6.395, 8.124, 17.422], [9.454, 0.995, 22.814], [4.952, 2.773, 20.661], [2.405, 6.383, 12.111], [6.042, 0.997, 22.066], [8.24, 2.745, 23.16], [3.098, 7.996, 22.997], [6.932, 6.25, 21.441], [6.965, 5.302, 15.18], [2.815, 4.56, 19.469], [1.769, 9.741, 23.04], [4.054, 7.965, 21.212], [6.932, 2.746, 21.441], [2.693, 8.018, 16.444], [8.238, 6.239, 23.156], [7.164, 6.336, 19.239], [1.665, 1.014, 19.265], [1.909, 9.278, 17.987], [8.403, 7.96, 21.053], [9.456, 4.496, 22.801], [1.563, 9.376, 15.275], [2.705, 0.687, 17.517], [3.094, 0.993, 22.987], [0.017, 2.737, 22.098], [9.651, 9.601, 18.821], [6.932, 9.747, 21.444], [8.332, 4.542, 21.007], [2.613, 6.309, 21.206], [8.237, 9.741, 23.167], [0.016, 6.243, 22.1], [0.016, 9.741, 22.109], [6.041, 7.997, 22.068], [0.729, 4.49, 23.874], [3.967, 4.476, 21.167], [4.041, 1.057, 21.175], [5.378, 6.349, 14.635], [1.353, 3.036, 19.271], [1.182, 6.062, 19.43], [7.254, 2.74, 19.422], [9.454, 7.996, 22.81], [8.918, 4.371, 19.01], [3.096, 4.497, 22.986], [1.818, 4.868, 15.343], [0.232, 4.471, 20.227], [6.692, 0.465, 17.21], [4.944, 2.617, 15.459], [2.474, 6.588, 17.903], [6.793, 9.485, 15.689], [2.56, 9.749, 21.153], [0.728, 0.996, 23.883], [0.94, 9.612, 19.68], [4.368, 6.561, 16.378], [3.262, 9.168, 12.299], [2.88, 2.711, 17.594], [1.768, 2.742, 23.034], [0.728, 7.99, 23.881], [0.846, 7.812, 20.217], [8.42, 7.983, 18.465], [2.503, 2.683, 21.156], [9.876, 2.6, 18.75], [0.731, 7.142, 16.018], [5.696, 2.684, 17.595], [10.023, 8.449, 14.684], [7.796, 7.365, 10.697], [7.174, 9.588, 19.424], [9.574, 5.015, 15.989], [0.048, 6.439, 11.806], [3.25, 7.496, 14.378], [1.425, 10.252, 12.336], [0.971, 4.51, 17.848], [7.701, 3.899, 17.263], [4.085, 9.652, 16.796], [0.345, 0.554, 13.922], [8.478, 0.971, 18.738], [4.278, 8.064, 19.074], [4.864, 4.619, 17.902], [1.78, 1.466, 11.742], [9.13, 1.503, 14.049], [4.991, 10.022, 12.567]]}, "structure_after_r2SCAN": {"cell_angstrom": [10.5, 10.5, 29.0], "elements": "O O Si O Si Si Si O O O O Si O O O O O O O Si O Si O Si O Si Si O O Si O Si O O O O O Si O O Si O Si Si O O Si O O O O Si Si O O O Si O Si O O O O O O O O Si O Si Si O O O O O Hf O O Hf Hf Hf O O Hf O O O O O Hf O O Hf Hf Hf Hf O O O O O Hf O Hf O O O Hf O O O O O O O Hf Hf Hf Hf Hf O Hf Hf O O O O O O Hf O O Hf O O O Hf O O Hf O O O Sm Sm Mg O O Sm O Mg O O O O Sm O O O Mg Mg", "tags": "101011100100100101101010100100100100001110111010000001001110011101100010112121111111211222211212121111211221211222221111112121111111211112211111111111111111111111", "positions_angstrom": [[3.638, 1.406, 9.974], [4.858, 1.587, 7.586], [4.856, 6.68, 9.494], [4.294, 5.002, 6.664], [0.818, -0.096, 14.532], [2.791, 1.766, 11.326], [2.076, 7.37, 12.575], [9.667, 4.363, 6.068], [8.791, 8.791, 8.212], [2.295, 0.533, 14.674], [9.619, 6.216, 7.732], [8.195, 3.984, 6.689], [3.997, 5.449, 10.097], [8.882, 0.385, 5.117], [7.023, 5.058, 6.333], [9.464, 3.105, 10.647], [2.601, 3.229, 5.852], [4.782, -0.349, 14.214], [7.223, 2.502, 10.275], [2.325, 1.642, 5.953], [6.19, 10.036, 11.697], [7.65, 1.052, 5.963], [5.544, 7.75, 13.92], [9.894, 7.629, 8.468], [3.698, 1.376, 12.622], [5.708, 5.776, 6.921], [1.197, 8.036, 6.192], [9.661, 5.544, 13.325], [0.794, 8.129, 7.79], [0.125, 5.529, 6.638], [5.635, 7.496, 10.613], [8.999, 10.402, 8.218], [2.305, 1.253, 7.556], [4.324, 4.954, 12.671], [0.942, 1.291, 5.211], [7.701, 0.554, 7.515], [5.988, 5.991, 8.508], [3.509, 1.893, 8.463], [8.396, 0.901, 12.159], [7.696, 2.476, 14.595], [3.338, 4.854, 11.436], [0.524, 9.231, 5.34], [7.447, 3.806, 15.414], [3.855, 0.982, 14.189], [-0.06, 0.599, 15.718], [8.339, 3.732, 8.286], [7.563, 9.94, 12.416], [3.242, 3.494, 8.473], [4.696, 9.592, 7.029], [5.389, 7.23, 6.259], [7.774, 2.646, 5.91], [4.857, 0.524, 6.328], [4.173, 8.086, 6.937], [8.05, 5.299, 10.501], [3.883, 7.493, 8.43], [3.593, 0.827, 5.344], [8.095, 3.834, 9.873], [7.93, 8.152, 16.131], [-0.301, 5.098, 14.818], [1.544, 5.079, 7.298], [6.196, 0.616, 5.43], [7.676, 9.908, 14.108], [0.514, 7.732, 12.442], [9.863, 7.323, 10.033], [0.556, 6.672, 5.572], [9.1, 0.514, 9.722], [8.337, 8.543, 12.063], [10.387, 0.167, 5.697], [2.803, 8.039, 6.076], [2.924, 4.26, 7.068], [8.57, 1.67, 10.748], [10.269, 0.291, 7.308], [3.339, 0.121, 18.48], [7.624, 0.193, 20.642], [5.226, 3.757, 21.654], [4.168, 9.034, 20.28], [0.951, 5.504, 22.631], [4.202, 5.442, 20.085], [8.922, 5.709, 18.267], [1.992, 3.902, 16.634], [4.581, 5.809, 17.907], [4.499, 9.0, 18.108], [2.59, 3.429, 11.302], [5.66, 7.461, 17.009], [8.636, 0.255, 22.408], [4.152, 2.031, 20.14], [2.092, 5.945, 11.679], [5.225, 0.257, 21.661], [7.422, 2.005, 22.755], [2.281, 7.255, 22.592], [6.114, 5.51, 21.036], [6.346, 4.896, 14.849], [2.028, 3.817, 19.052], [0.952, 9.001, 22.634], [3.242, 7.209, 20.806], [6.115, 2.006, 21.036], [2.013, 7.332, 16.05], [7.42, 5.499, 22.751], [6.395, 5.622, 18.861], [0.591, 0.287, 18.687], [1.074, 8.54, 17.572], [7.589, 7.219, 20.656], [8.638, 3.755, 22.396], [0.998, 8.864, 15.0], [1.778, -0.074, 17.024], [2.277, 0.253, 22.582], [-0.8, 1.997, 21.692], [8.86, 8.794, 18.628], [6.115, 9.007, 21.039], [7.522, 3.827, 20.635], [1.86, 5.513, 20.834], [7.42, 9.001, 22.762], [-0.801, 5.503, 21.695], [-0.801, 9.001, 21.704], [5.224, 7.257, 21.663], [-0.088, 3.75, 23.468], [3.151, 3.741, 20.755], [3.232, 0.312, 20.776], [4.811, 5.952, 14.285], [0.528, 2.319, 18.863], [0.445, 5.346, 18.997], [6.495, 2.036, 19.048], [8.637, 7.255, 22.404], [8.134, 3.754, 18.652], [2.279, 3.757, 22.58], [1.036, 4.176, 14.852], [-0.526, 3.796, 19.836], [5.846, -0.18, 16.921], [4.258, 2.05, 15.3], [1.7, 5.818, 17.413], [6.214, 9.017, 15.36], [1.764, 9.103, 20.755], [-0.089, 0.255, 23.478], [0.199, 8.849, 19.32], [3.727, 6.05, 15.98], [2.804, 8.663, 11.932], [2.06, 1.95, 17.219], [0.95, 2.002, 22.629], [-0.09, 7.25, 23.476], [0.264, 7.063, 19.903], [7.634, 7.281, 18.091], [1.69, 1.903, 20.734], [9.054, 2.006, 18.33], [0.134, 6.554, 15.421], [4.744, 1.975, 17.499], [9.424, 8.016, 14.163], [7.58, 7.3, 10.696], [6.348, 8.855, 19.035], [8.873, 4.603, 15.56], [-0.196, 5.5, 11.31], [2.722, 6.977, 13.992], [0.965, 9.681, 11.671], [0.182, 3.767, 17.412], [6.964, 3.512, 16.96], [3.282, 9.002, 16.432], [-0.105, -0.157, 13.242], [7.774, 0.246, 18.309], [3.466, 7.326, 18.648], [3.992, 4.01, 17.425], [1.424, 0.985, 11.278], [8.938, 1.078, 14.296], [4.718, 9.024, 12.469]]}, "notes_on_the_results": {"known_limit": "Where our DFT code holds a lanthanide's 4f shell in the core, it uses pslibrary's PAW files with an added f projector. That projector was set by agreement with VASP, so a repeat in VASP isn't wholly independent. "}, "run_times": ["melt and quench of 2 cells with the learned potential PET-MAD, 64 runs (162 atoms): 2,073 to 5,385 s each on 4 vCPUs (AMD EPYC, Intel Xeon).", "r²SCAN relaxation in our DFT code, 128 runs (162 atoms): 126 to 837 s each on 16 vCPUs (AMD EPYC, Intel Xeon).", "HSE06 single point in our DFT code, 4 runs (162 atoms): 454 to 574 s each on 16 vCPUs (AMD EPYC)."]}